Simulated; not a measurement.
{"formula": "Nb4Rh5As5", "space_group": "I-4", "property": "band gap under pressure", "method": {"name": "r²SCAN, from cells of slightly less and more volume with the shape and atoms relaxed, at 0 K", "program": "dft", "known_error": "In our tests of r²SCAN on nine mostly stiff crystals without moments, the gap's dE/d ln V was on average 1.0 eV from the measured one and its dE/dP 7 meV per GPa, though a soft crystal's error per GPa can be many times that."}, "caution": "Some of these results are doubtful; see the notes after them.", "structure": {"cell": {"a": 9.31, "c": 5.96}, "sites": [["Nb", "8g", 0.0991, 0.2008, 0.2519], ["Rh", "2a", 0, 0, 0], ["Rh", "8g", 0.1063, 0.7108, 0.4863], ["As", "2c", 0, 0.5, 0.25], ["As", "8g", 0.0935, 0.2102, 0.7534]], "relaxed_in": "r²SCAN", "starting_structure": "a calculated one from the Open Quantum Materials Database"}, "values": {"gap_slope_with_pressure_meV_per_GPa": 0.5, "gap_slope_with_log_volume_eV": -0.09, "least_direct_gap_slope_with_log_volume_eV": 0.52, "hydrostatic_bulk_modulus_GPa": 162}, "ground_state": {"method": "r²SCAN", "program": "dft", "energy_above_hull_meV_per_atom": 17, "band_gap_eV": 0.99, "magnetic_order": "none"}, "notes_on_the_results": {"notes": ["With 2% less and more volume (steps of 0.02 in ln V), and the shape and atoms relaxed, the pressure changes by +3.39 and −3.08 GPa, which is a bulk modulus of 162 GPa. Each 1% of volume changes a by 0.34% and c by 0.32%.", "The r²SCAN gap changes by +1 meV when squeezed and by −3 meV when stretched, so dE/d ln V is −0.09 eV and dE/dP is 0.5 meV per GPa. The two sides differ, so that slope is rough.", "The least direct gap changes by −12 meV when squeezed and by +9 meV when stretched, so its dE/d ln V is 0.52 eV and its dE/dP is −3.2 meV per GPa.", "A slope of under 1 eV in the volume is within the method's error, so even its sign is unsure.", "The remaining notes are on the crystal's structure and ground state.", "At its size, the gap in r²SCAN is typically 20 to 40% too narrow, by our tests, and can be under half the real one."]}, "run_times": {"this_property": ["r²SCAN relaxation in a fixed cell, 5 runs (14 atoms, 160 k-points): from 15 s (1 step) to 36 s (3 steps) on 16 vCPUs (Intel Xeon), summing to 2.2 min.", "r²SCAN single point with band energies, 3 runs (14 atoms): from 19 s (32 k-points, bands at 27 k-points) to 24 s (32 k-points, bands at 39 k-points) on 4 vCPUs (Intel Xeon), summing to 67 s.", "Together these used 39 vCPU-minutes."]}}